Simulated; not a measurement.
{"formula": "ErCl3", "space_group": "C2/m", "property": "relaxed structure and ground state", "method": {"name": "AM05", "program": "VASP 6.6.1", "in_general": "The crystal is relaxed with density functional theory in VASP, a plane-wave PAW code, using AM05, a GGA functional, with spin. DFT starts from a learned potential's guess (PET-MAD or PET-OMat) where that lies near the starting structure, and from the starting structure too where the guess goes far. A few collinear magnetic orders are tried wherever a moment survives, and the relaxation keeps the starting symmetry unless such an order lowers it. All this is at 0 K, for perfectly ordered crystals, without zero-point energy, spin–orbit coupling, a Hubbard U or long-range dispersion forces. VASP gives the energies, forces and stresses, and our own optimiser moves the atoms and the cell, with the stress corrected for the finite cutoff.", "caveats": ["Holding 4f in the core can leave false steps in formation energy against La and Lu, which keep it in the valence. We haven't measured them in AM05. A frozen 4f shell overstates the lanthanides' contraction. In our r²SCAN tests against measured cells, insulators' volumes were typically 2% too large with Pr or Nd and 1 to 2% too small with Dy to Tm, against 0.5% too large with Y, La or Lu.", "Our PAW files hold the 4f electrons of Er in the core, as those of a trivalent ion, so its 4f moments and levels are left out unless a method treats that shell by name."]}, "notes": ["Er is calculated as trivalent, with its 4f electrons held in the core, so their moment and levels are left out.", "Holding 4f in the core can leave false steps in formation energy against La and Lu, which keep it in the valence. We haven't measured them in AM05. A frozen 4f shell overstates the lanthanides' contraction. In our r²SCAN tests against measured cells, insulators' volumes were typically 2% too large with Pr or Nd and 1 to 2% too small with Dy to Tm, against 0.5% too large with Y, La or Lu."], "caution": "Some of these results are doubtful; see the notes after them.", "values": {"volume_Å3_per_atom": 49.33, "density_g_per_cm3": 2.3, "band_gap_eV": 5.34, "least_direct_gap_eV": 5.37, "magnetic_order_without_4f_moments": "none"}, "structure": {"cell": {"a": 6.85, "b": 11.864, "c": 9.977, "beta": 103.25}, "sites": [["Er", "4g", 0, 0.1667, 0], ["Cl", "4i", 0.1728, 0, 0.1527], ["Cl", "8j", 0.26, 0.1891, 0.8473]], "relaxed_in": "AM05", "starting_structure": "a measured one from the Crystallography Open Database", "before_relaxation": {"space_group": "C2/m", "cell": {"a": 6.804, "b": 11.746, "c": 6.319, "beta": 110.85}, "sites": [["Er", "4g", 0, 0.1662, 0], ["Cl", "4i", 0.2199, 0, 0.2475], ["Cl", "8j", 0.2411, 0.1776, 0.7537]]}}, "measured": ["The calculation began from the structure of COD 6000034 (European Physical Journal B, 2000, doi:10.1007/s100510070075)."], "notes_on_the_results": {"notes": ["Relaxed ErCl₃: space group C2/m, 8 atoms in the primitive cell, 49.33 Å³ per atom, 2.30 g/cm³", "Neighbours: Er has 6 Cl at 2.61 Å [ErCl₆ octahedron, angles 81 to 98°]. Cl1 has 2 Er at 2.61 Å (99° apart). Cl2 has 2 Er at 2.61 Å (99° apart). The shortest Er–Er distance is 3.95 Å.", "The strongest bonds, judged by their lengths, form layers, and the shortest contact between those is Cl–Cl at 7.03 Å.", "DFT ends in this structure both from the starting structure and from a learned potential's guess.", "Elemental Cl couldn't be calculated in AM05, so there is no formation energy.", "Magnetism: no moments survive from a start with parallel spins. Er's 4f moment is left out, since its 4f electrons are held in the core.", "Band gap (AM05): 5.34 eV, indirect, from the zone-boundary point k = (0.5, 0.5, 0) to a point near k = (0.57, 0, −0.33). The least direct gap is 5.37 eV, at the zone-boundary point k = (0, 1, 0). Here k is in the reciprocal axes of the conventional cell."], "on_the_method": {"caveats": ["Its layers, chains or molecules are all but unbound in this functional, so its volume probably depends on where the relaxation stopped."]}}, "run_times": {"this_calculation": ["VASP, AM05 single point, 2 runs (8 atoms, 3×3×3 k-mesh, spin-polarised, light settings): 28 to 31 s each on 16 vCPUs (AMD EPYC).", "The learned potential PET-OMat, finite-difference Hessian to precondition DFT's relaxation, 7 runs (8 atoms): 8 to 12 s each on 4 vCPUs, summing to 69 s.", "VASP, AM05 relaxation, 7 runs (8 atoms): from 8.8 min (12 k-points, 4 steps) to 20 min (18 k-points, 8 steps) on 16 vCPUs, summing to 93 min.", "VASP, AM05 relaxation, with its SCF unconverged (8 atoms, 63 k-points): 52 min on 16 vCPUs (Intel Xeon).", "VASP, check of an input that wasn't run, unfinished: 2 s on 16 vCPUs (AMD EPYC).", "VASP, AM05 single point with band energies (8 atoms, 24 k-points, bands at 156 k-points): 4.8 min on 16 vCPUs (AMD EPYC).", "Together these used 40 vCPU-hours."]}}